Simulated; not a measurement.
{"formula": "CsRb2Pa3S8", "space_group": "Cm", "property": "band gap", "method": {"name": "HSE06, without phonons or spin–orbit coupling", "program": "dft", "known_error": "We have no test on such magnets, and in our tests on four magnetic dioxides of actinides HSE06 missed the measured gap by 0.3 eV on average."}, "notes": ["HSE06 with spin–orbit coupling isn't set up here for magnets.", "Spin–orbit coupling, which is left out, splits a partly filled f shell, and may change this gap markedly.", "Coordinates of k are in the reciprocal axes of the conventional cell.", "The remaining notes are on the crystal's structure and ground state.", "Few compounds of Pa have been made, so a missing competing phase is likelier than usual.", "A partly filled 5f shell has several states in r²SCAN, and a calculation can end in one that is up to 0.1 eV per atom above the lowest, with another gap and another ranking of the magnetic orders. An order of the 5f electrons can distort a crystal far more here than it really does: in our tests it strained a cubic one by 3.5%.", "r²SCAN+rVV10 can give a metal moments that are too large, or that the real one lacks, and can choose the wrong order."], "caution": "Some of these results are doubtful; see the notes after them.", "structure": {"cell": {"a": 14.578, "b": 8.12, "c": 9.018, "beta": 118.08}, "sites": [["Cs", "2a", 0, 0, 0], ["Rb", "2a", 0.2523, 0, 0.816], ["Rb", "2a", 0.6265, 0, 0.9146], ["Pa", "2a", 0.6263, 0, 0.4146], ["Pa", "4b", 0.3767, 0.2497, 0.4142], ["S", "2a", 0.374, 0, 0.6049], ["S", "2a", 0.4082, 0, 0.2307], ["S", "2a", 0.8425, 0, 0.5905], ["S", "2a", 0.8789, 0, 0.2254], ["S", "4b", 0.0835, 0.2656, 0.5878], ["S", "4b", 0.171, 0.268, 0.244]], "relaxed_in": "r²SCAN+rVV10", "starting_structure": "a calculated one from the Alexandria database"}, "values": {"band_gap_eV": 0.83, "gap_type": "direct", "valence_top_at": "zone-boundary point k = (0.5, 0.5, 0)", "conduction_bottom_at": "zone-boundary point k = (0.5, 0.5, 0)", "least_direct_gap_eV": 0.83, "band_gap_with_spin_orbit_eV": null, "sizes_of_the_largest_moments_within_atomic_spheres_μB": {"Pa": 0.91}}, "ground_state": {"method": "r²SCAN+rVV10", "program": "dft", "energy_above_hull_meV_per_atom": 106, "band_gap_eV": 0.0, "band_gap_with_spin_orbit_eV": 0.0, "magnetic_order": "ferrimagnetic", "kind_of_order_is_decided_in_this_method": false}, "notes_on_the_results": {"notes": ["Both edges belong to the majority spin.", "The valence bands are as high at the zone-boundary point k = (0.5, 0.5, −0.5), to within 0.01 eV.", "HSE06's state is the lower of two that were found with the d or f orbitals filled differently, by 10 meV per atom.", "The structure was relaxed as a metal's, since r²SCAN+rVV10 leaves it no gap.", "The remaining notes are on the crystal's structure and ground state.", "The crystal's relaxation began in space group R3m with 14 atoms in the primitive cell, and didn't keep that symmetry.", "The ground state's moments on protactinium are the spins alone, without the orbital moments that spin–orbit coupling brings. The real moments on protactinium, and their order, may be quite different, or they may vanish.", "The magnetic order is undecided, since the lowest states are too close to rank with confidence.", "The ground state's Fermi level lies about 0.3 eV above a gap of about 1.5 eV, with 2 electrons between them for every 14 atoms. r²SCAN puts the filled 5f levels of protactinium too high and the empty ones too low, which can close a gap, and then makes its magnetic order unreliable."]}, "run_times": {"this_property": ["HSE06 single point with band energies, 3 runs (14 atoms, 36 k-points, spin-polarised): from 17 min to 52 min (both of those: bands at 3 k-points) on 32 vCPUs (Intel Xeon), summing to 2.0 h.", "PBEsol+U single point, 2 runs (14 atoms, 6 k-points, spin-polarised): 39 to 86 s each on 4 vCPUs (Intel Xeon).", "PBEsol+U search for the lowest filling of the orbitals (14 atoms, 6 k-points, spin-polarised, light settings): 10 min on 4 vCPUs (Intel Xeon).", "Together these used 63 vCPU-hours."]}}